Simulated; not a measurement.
{"formula": "GeSe2", "space_group": "I-42d", "property": "a dopant's or impurity's charge states, levels and formation energy", "of": {"defect": "Bi on Ge's site"}, "series": ["Guests on Ge's site in GeSe2 (I-42d)", "Bi on Ge's site in different crystals"], "results": {"r²SCAN+rVV10": {"method": {"name": "r²SCAN+rVV10 supercell at one k-point, searched from several starting structures in PBEsol, corrected for its size, and set against HSE06's band edges, with the energies of the states that are stable or nearly so from a larger supercell of 96 atoms", "program": "VASP 6.6.1 for the supercells and the alignment of the band edges, and our DFT code for the host's permittivities, gap in HSE06 and competing phases, with our own scripts for the search, the relaxations and the size correction", "known_error": "As it's run here, 16 levels of single donors were 0.12 eV from measured ones on average, or 39% of their mean depth. It gave no value for 4 more, which may be the harder ones. The tests of the method as it's run here weren't blind: the calculation, and our rules for which values count, were refined after results on those cases had been seen, though nothing was fitted to them. With earlier builds and no larger supercell, a blind test missed our pass mark on 20 donors, whose depths were 0.15 eV from measured ones on average (75% of the mean depth). Formation energies were checked only for 8 interstitial 3d metals in Si, and were 0.43 eV (16%) from measured ones on average, and mostly too low.", "formation_energies": "They are VASP's, all shifted by under 0.01 eV, which is our DFT code's difference from it on single points at a charge of −1, each with its own elements. That is because VASP's PAW files here are lighter."}, "values": {"host_band_gap_in_HSE06_eV": 2.38, "stable_charges": [1, 0, -1], "transition_levels": [{"charges": "+1/0", "above_valence_band_eV": 0.64, "below_conduction_band_eV": 1.74}, {"charges": "0/-1", "above_valence_band_eV": 0.85, "below_conduction_band_eV": 1.52}], "formation_energy_with_fermi_level_at_valence_band_top_eV": {"+1": 0.86, "0": 1.5, "-1": 2.35}, "formation_energy_with_fermi_level_in_mid_gap_eV": 1.16, "growth_for_these_energies": {"favours_the_defect": "most", "chemical_potentials_from_elements_at_0_K_eV": {"Bi": -1.09, "Ge": -0.9}, "in_equilibrium_with": ["elemental Se", "solid Bi₂Se₃ from the Materials Project"]}, "unpaired_electrons": {"+1": 0, "0": 1, "-1": 0}, "capture_of_a_carrier": {"charge_before": 0, "captures": "electron", "zero_phonon_line_eV": 1.52, "relaxation_energy_eV": 0.5, "mean_phonon_energy_meV": 16, "huang_rhys_factor": 30.0, "classical_barrier_to_nonradiative_capture_eV": 0.53, "emission_peak_if_radiative_eV": 1.03, "emission_width_at_300_K_eV": 0.38}}, "bader_charges": {"method": "Bader's partition of r²SCAN+rVV10's density in our DFT code, on VASP's structures and spins, in units of e. They are usually much smaller than formal charges.", "by_the_cell's_charge": {"+1": {"guest": 0.99, "atom_that_it_replaces": 1.01, "nearest_neighbours": [{"element": "Se", "count": 4, "mean_charge": -0.43, "in_the_perfect_crystal": -0.5}]}, "0": {"guest": 1.04, "atom_that_it_replaces": 1.01, "nearest_neighbours": [{"element": "Se", "count": 4, "mean_charge": -0.51, "in_the_perfect_crystal": -0.5}]}, "−1": {"guest": 1.05, "atom_that_it_replaces": 1.01, "nearest_neighbours": [{"element": "Se", "count": 4, "mean_charge": -0.58, "in_the_perfect_crystal": -0.5}]}}}, "second_code": {"method": "Our DFT code repeated the stable states in r²SCAN+rVV10 as single points on VASP's structures and spins, with its own PAW files and its own energies of the elements. It then searched each for a lower electronic state, with the spin free and the atoms held. The structures, the band edges, any change in a larger supercell and any hydrogen-like estimate are taken from the first calculation, so those aren't checked.", "levels_above_valence_band": {"(+1/0)": {"VASP_eV": 0.64, "dft_eV": 0.64, "difference_as_percent_of_the_gap": 0.3}, "(0/−1)": {"VASP_eV": 0.85, "dft_eV": 0.85, "difference_as_percent_of_the_gap": 0.1}}, "formation_energy_from_the_elements_in_mid_gap": {"VASP_eV": 0.97, "dft_eV": 0.97, "difference_as_percent": -0.4}, "search_by_charge": {"+1": "It found no state more than 0.05 eV lower.", "0": "It found no state more than 0.05 eV lower.", "−1": "It found no state more than 0.05 eV lower."}}, "g0w0": {"method": "Our DFT code ran G₀W₀ from r²SCAN, without spin–orbit coupling, on the host's own cell, with a k-mesh of 4×4×4, and on the defect's closed shells, with the supercell's 48 sites and one k-point. A closed shell's quasiparticle gives the level with the atoms held, and our own code corrects that for the cell's size, taking its charge as a point. VASP's energy of the relaxation that follows is added where an electron leaves, and subtracted where one arrives. A level that takes several electrons at once is the mean of its steps. These levels weren't converged in the cell's size or checked against measurements, and a d or f level can depend strongly on the functional from which G₀W₀ starts.", "host's_gap_eV": 2.7, "levels": {"(+1/0)": {"r²SCAN+rVV10's_level_as_percent_of_HSE06's_gap": 27, "G₀W₀'s_level_above_its_valence_band_eV": 0.81, "as_percent_of_its_gap": 30, "steps": [{"from_charge": 1, "to_charge": 0, "G₀W₀'s_level_with_the_atoms_held_eV": 1.63, "r²SCAN+rVV10's_relaxation_energy_in_the_first_supercell_eV": 0.86, "change_in_a_larger_supercell_eV": 0.04}]}, "(0/−1)": {"r²SCAN+rVV10's_level_as_percent_of_HSE06's_gap": 36, "G₀W₀'s_level_above_its_valence_band_eV": 0.97, "as_percent_of_its_gap": 36, "steps": [{"from_charge": -1, "to_charge": 0, "G₀W₀'s_level_with_the_atoms_held_eV": 0.68, "r²SCAN+rVV10's_relaxation_energy_in_the_first_supercell_eV": 0.32, "change_in_a_larger_supercell_eV": -0.02}]}}}}, "HSE06": {"method": {"name": "HSE06 supercell at one k-point, with the atoms relaxed from where r²SCAN+rVV10 left them after a search in PBEsol, and corrected for its size, with r²SCAN+rVV10's changes of energy in a larger supercell of 96 atoms", "program": "Our DFT code, after the semilocal runs in VASP 6.6.1, with our own scripts for the search, the relaxations and the size correction", "known_error": "As it's run here, 19 levels of single donors were 0.10 eV from measured ones on average, or 32% of their mean depth. It gave no value for 1 more, which may be the harder ones. The tests of the method as it's run here weren't blind: the calculation, and our rules for which values count, were refined after results on those cases had been seen, though nothing was fitted to them. With an earlier build of VASP, no larger supercell and the atoms held, a blind test missed our pass mark on 20 donors, whose depths were 0.13 eV from measured ones on average (59% of the mean depth)."}, "values": {"host_band_gap_eV": 2.45, "stable_charges": [1, 0, -1], "transition_levels": [{"charges": "+1/0", "above_valence_band_eV": 0.78, "below_conduction_band_eV": 1.66}, {"charges": "0/-1", "above_valence_band_eV": 0.91, "below_conduction_band_eV": 1.54}]}, "second_code": {"method": "For a random sample, VASP repeated this study in HSE06 with its own PAW files, from the same structures of r²SCAN's, which it relaxed. It shares the host's gap, the step from the supercell's k-point to the valence-band top, the permittivity and r²SCAN's changes in a larger supercell. It tried only the spins that r²SCAN had, and made no search for a lower state.", "levels_above_valence_band": {"(+1/0)": {"dft_eV": 0.78, "VASP_eV": 0.78, "difference_as_percent_of_the_gap": -0.1}, "(0/−1)": {"dft_eV": 0.91, "VASP_eV": 0.92, "difference_as_percent_of_the_gap": 0.3}}, "formation_energy_from_the_elements_in_mid_gap": {"dft_eV": 1.24, "VASP_eV": 1.24, "difference_as_percent": -0.4}}}, "DD-RSH-CAM": {"method": {"name": "DD-RSH-CAM supercell at one k-point, with the atoms relaxed from where r²SCAN+rVV10 left them after a search in PBEsol, and corrected for its size, with r²SCAN+rVV10's changes of energy in a larger supercell of 96 atoms", "program": "Our DFT code, after the semilocal runs in VASP 6.6.1, with our own scripts for the search, the relaxations and the size correction", "known_error": "As it's run here, 20 levels of single donors were 0.15 eV from measured ones on average, or 50% of their mean depth, and mostly too deep. The tests of the method as it's run here weren't blind: the calculation, and our rules for which values count, were refined after results on those cases had been seen, though nothing was fitted to them. With an earlier build of VASP, no larger supercell and the atoms held, a blind test missed our pass mark on 17 donors, whose depths were 0.19 eV from measured ones on average (79% of the mean depth)."}, "values": {"host_band_gap_eV": 2.85, "stable_charges": [1, 0, -1], "transition_levels": [{"charges": "+1/0", "above_valence_band_eV": 0.97, "below_conduction_band_eV": 1.88}, {"charges": "0/-1", "above_valence_band_eV": 1.13, "below_conduction_band_eV": 1.72}]}, "second_code": {"method": "For a random sample, VASP repeated this study in DD-RSH-CAM with its own PAW files, from the same structures of r²SCAN's, which it relaxed. It shares the host's gap, the step from the supercell's k-point to the valence-band top, the permittivity and r²SCAN's changes in a larger supercell. It tried only the spins that r²SCAN had, and made no search for a lower state.", "levels_above_valence_band": {"(+1/0)": {"dft_eV": 0.97, "VASP_eV": 1.01, "difference_as_percent_of_the_gap": 1.2}, "(0/−1)": {"dft_eV": 1.13, "VASP_eV": 1.23, "difference_as_percent_of_the_gap": 3.4}}}}}, "formation_energy_from_the_elements_in_mid_gap": {"about": "The guest comes from its element at 0 K, and any atom that it replaces returns to its own, so no compound limits their chemical potentials. The Fermi level is in the middle of HSE06's gap, and each method has its own lowest charge there. The elements have r²SCAN's structures and magnetic orders in each method, but for weak moments and moves worth under 0.05 eV, and any change that r²SCAN found in a larger supercell is added in each. Unless it's noted otherwise, the r²SCAN and rev-vdW-DF2 values are VASP's, shifted by our DFT code's difference from it on single points in r²SCAN. The HSE06 value comes from the same code and supercells as its levels, with no dispersion forces. The rev-vdW-DF2 value comes from single points in VASP on r²SCAN's structures and spins, at each charge within 0.5 eV of the lowest in r²SCAN. HSE06's and rev-vdW-DF2's formation energies haven't been checked against measurements.", "r²SCAN+rVV10": {"program": "VASP, shifted towards our DFT code", "charge": -1, "energy_eV": 0.97}, "HSE06": {"program": "our DFT code", "charge": -1, "energy_eV": 1.24, "by_charge_with_fermi_level_at_valence_band_top_eV": {"+1": 0.77, "0": 1.56, "−1": 2.46}}, "rev-vdW-DF2": {"program": "VASP, shifted towards our DFT code", "charge": -1, "energy_eV": 0.83}, "agreement": {"on_the_sign": "they agree", "spread_eV": 0.41, "spread_as_percent_of_the_mean_size": 40}}, "explaining_quantities": {"about": "These are for the first supercell, and the charges that came out stable, except those whose energy is only an estimate. Each functional relaxes from the last one's structure, and stops once it's predicted to gain under 8 meV more (16 in r²SCAN, after its first step), so distances may be a few hundredths of an Å off its own minimum, or still the last one's. One k-point can split bonds that should be equal, by as much as 6% for a soft centre in a narrow gap, and so a splitting of that size doesn't show a real distortion. A guest's move off its site may be false too. Orbitals are Kohn–Sham ones at the supercell's one k-point, which misses the band edges, and count from that functional's own valence-band top with no correction for the cell's charge, so they aren't transition levels. The nearest atoms needn't all be bonded.", "host_band_edges_on_r²SCAN+rVV10's_structure_with_the_mean_potentials_aligned": {"r²SCAN+rVV10": {"valence_band_top_eV": 0.0, "conduction_band_bottom_eV": 1.8}, "HSE06": {"valence_band_top_eV": -0.28, "conduction_band_bottom_eV": 2.09}}, "host_static_permittivity_in_r²SCAN_principal_values": [9.4, 9.4, 10.5], "r²SCAN+rVV10": {"moments_and_shares": "within VASP's atomic spheres", "nearest_atoms_of_the_replaced_atom_Å": {"Se": [2.37, 2.37, 2.37, 2.37]}, "by_charge": {"+1": {"nearest_atoms_Å": {"Se": [2.67, 2.68, 2.7, 2.96]}, "guest_off_its_site_Å": 0.47, "largest_move_of_a_host_atom_Å": 1.09, "the_cell's_moment_μB": 0, "highest_filled_orbital": {"eV": -0.08, "percent_on_the_guest": 1}, "lowest_empty_orbital": {"eV": 1.19, "percent_on_the_guest": 8}}, "0": {"no_atom_moved_in_this_functional": true, "nearest_atoms_Å": {"Se": [2.71, 2.72, 2.73, 2.73]}, "guest_off_its_site_Å": 0.09, "largest_move_of_a_host_atom_Å": 0.45, "the_cell's_moment_μB": 1, "moment_on_the_guest_μB": 0.0, "highest_filled_orbital": {"eV": 0.34, "percent_on_the_guest": 12}, "lowest_empty_orbital": {"eV": 0.74, "percent_on_the_guest": 14}}, "-1": {"nearest_atoms_Å": {"Se": [2.74, 2.74, 2.83, 2.83]}, "guest_off_its_site_Å": 0.55, "largest_move_of_a_host_atom_Å": 0.75, "the_cell's_moment_μB": 0, "highest_filled_orbital": {"eV": 0.25, "percent_on_the_guest": 10}, "lowest_empty_orbital": {"eV": 2.0, "percent_on_the_guest": 7}}}}, "HSE06": {"moments_and_shares": "Hirshfeld's and Voronoi's, in our DFT code", "nearest_atoms_of_the_replaced_atom_Å": {"Se": [2.36, 2.36, 2.36, 2.36]}, "by_charge": {"+1": {"nearest_atoms_Å": {"Se": [2.64, 2.65, 2.67, 2.97]}, "guest_off_its_site_Å": 0.43, "largest_move_of_a_host_atom_Å": 1.1, "the_cell's_moment_μB": 0, "highest_filled_orbital": {"eV": -0.09, "percent_on_the_guest": 2}, "lowest_empty_orbital": {"eV": 1.87, "percent_on_the_guest": 7}}, "0": {"nearest_atoms_Å": {"Se": [2.69, 2.7, 2.7, 2.71]}, "guest_off_its_site_Å": 0.08, "largest_move_of_a_host_atom_Å": 0.43, "the_cell's_moment_μB": 1, "moment_on_the_guest_μB": 0.04, "highest_filled_orbital": {"eV": 0.51, "percent_on_the_guest": 10}, "lowest_empty_orbital": {"eV": 1.3, "percent_on_the_guest": 11}}, "-1": {"nearest_atoms_Å": {"Se": [2.71, 2.71, 2.83, 2.83]}, "guest_off_its_site_Å": 0.55, "largest_move_of_a_host_atom_Å": 0.78, "the_cell's_moment_μB": 0, "highest_filled_orbital": {"eV": 0.39, "percent_on_the_guest": 9}, "lowest_empty_orbital": {"eV": 2.65, "percent_on_the_guest": 7}}}}, "DD-RSH-CAM": {"moments_and_shares": "Hirshfeld's and Voronoi's, in our DFT code", "nearest_atoms_of_the_replaced_atom_Å": {"Se": [2.36, 2.36, 2.36, 2.36]}, "by_charge": {"+1": {"nearest_atoms_Å": {"Se": [2.63, 2.64, 2.66, 2.95]}, "guest_off_its_site_Å": 0.44, "largest_move_of_a_host_atom_Å": 1.1, "the_cell's_moment_μB": 0, "highest_filled_orbital": {"eV": -0.08, "percent_on_the_guest": 2}, "lowest_empty_orbital": {"eV": 2.23, "percent_on_the_guest": 7}}, "0": {"nearest_atoms_Å": {"Se": [2.68, 2.69, 2.7, 2.71]}, "guest_off_its_site_Å": 0.07, "largest_move_of_a_host_atom_Å": 0.42, "the_cell's_moment_μB": 1, "moment_on_the_guest_μB": 0.04, "highest_filled_orbital": {"eV": 0.56, "percent_on_the_guest": 11}, "lowest_empty_orbital": {"eV": 1.71, "percent_on_the_guest": 11}}, "-1": {"nearest_atoms_Å": {"Se": [2.71, 2.71, 2.83, 2.83]}, "guest_off_its_site_Å": 0.55, "largest_move_of_a_host_atom_Å": 0.77, "the_cell's_moment_μB": 0, "highest_filled_orbital": {"eV": 0.45, "percent_on_the_guest": 10}, "lowest_empty_orbital": {"eV": 3.05, "percent_on_the_guest": 7}}}}}, "structure": {"host": {"relaxed_in": "r²SCAN+rVV10", "relaxed_by": "our DFT code", "cell": {"a": 5.793, "c": 9.642}, "sites": [["Ge", "4a", 0, 0, 0], ["Se", "8d", 0.2477, 0.25, 0.125]], "starting_structure": "a calculated one from the Materials Project"}, "defect_in_r²SCAN+rVV10": {"supercell_vectors_Å": [[-11.586, 0.0, 0.0], [0.0, -11.586, 0.0], [-5.793, -5.793, 9.642]], "the_16_nearest_atoms_from_the_guest_by_charge_Å": {"+1": [["Se", -1.93, 1.64, -0.85], ["Se", -1.71, -1.33, 1.58], ["Se", 1.44, 1.73, 1.48], ["Se", 1.33, -2.09, -1.63], ["Ge", 2.79, -0.27, -2.4], ["Se", 1.25, 1.33, -3.32], ["Ge", -3.31, 0.14, -2.05], ["Ge", -0.29, -2.77, 2.76], ["Se", -1.82, -1.28, -3.25], ["Ge", -0.15, 2.95, 2.65], ["Se", 3.84, 1.21, -0.88], ["Se", -1.71, 1.42, 3.65], ["Se", 1.17, -1.34, 3.96], ["Se", 4.03, -1.41, 1.66], ["Se", -1.75, -4.22, -0.83], ["Se", 1.17, -4.24, 1.59]], "0": [["Se", 1.61, -1.71, -1.36], ["Se", -1.69, -1.72, 1.25], ["Se", -1.7, 1.64, -1.36], ["Se", 1.72, 1.64, 1.34], ["Ge", 0.12, 2.94, 2.44], ["Ge", 2.98, -0.19, -2.48], ["Ge", -3.02, 0.05, -2.45], ["Ge", -0.14, -3.06, 2.39], ["Se", -1.38, 1.43, 3.5], ["Se", 1.32, -1.56, 3.51], ["Se", 1.47, 1.28, -3.58], ["Se", -1.51, -1.44, -3.53], ["Se", -1.39, 4.25, 1.16], ["Se", 4.31, 1.32, -1.23], ["Se", 1.42, 4.28, -1.3], ["Se", 4.31, -1.53, 1.22]], "-1": [["Se", 1.5, -1.57, -1.67], ["Se", -1.48, 1.55, -1.7], ["Se", 1.87, 2.04, 0.6], ["Se", -1.88, -2.03, 0.6], ["Se", -1.25, 1.53, 2.91], ["Se", 1.25, -1.6, 2.96], ["Ge", 0.26, 3.1, 1.86], ["Ge", -0.28, -3.13, 1.86], ["Ge", -2.87, 0.1, -2.88], ["Ge", 2.86, -0.15, -2.9], ["Se", 1.42, 1.36, -4.03], ["Se", -1.43, -1.42, -4.02], ["Se", -1.37, 4.37, 0.67], ["Se", 1.35, -4.4, 0.67], ["Se", 4.36, -1.48, 0.71], ["Se", -4.39, 1.41, 0.72]]}}}, "notes": {"on all the methods": ["Charges from +1 to −1 were calculated, in a supercell of 48 atoms whose images lie 11.6 Å apart. There, at one mean-value k-point, away from Γ, VASP relaxed 49 defect structures with PBEsol, and then, with r²SCAN+rVV10, the best at each charge that the defect held. A relaxation stops, often at its first step in the second functional, once it is predicted to gain under 4 meV more in the first or 8 meV in the second (16 after its first step), and that gain is counted. One that runs out of steps may have up to 50 meV left. The size correction (after Kumagai and Oba) uses a static permittivity of 9.4 to 10.5 by axis. Of the structures in PBEsol, 36 began from random distortions, at charges of +1, 0 and −1. Where PBEsol left other forms near the best there, the lowest few were relaxed in r²SCAN+rVV10 too. Last, two in PBEsol began from the best structure of a nearby charge. That stage, with its finds carried to nearby charges, lowered the first supercell's own state by 0.16 eV at 0. Since the first supercell's size can decide between close structures, one more of them, at a charge of +1, was relaxed in r²SCAN+rVV10 in a larger one too. No clearly lower state came of that.", "Spin–orbit coupling is left out, and could move a level in the 6p shell of Bi by half an eV or more, though hardly one in its 6s shell.", "Only the nearest neighbours are listed, so longer bonds may be left out.", "Every value leaves out spin–orbit coupling, which in r²SCAN+rVV10 narrows the host's gap by 0.06 eV (4%).", "The host was relaxed with its symmetry kept. On a coarser k-mesh that both codes took, VASP's gap with the supercell's PAW files differs from our DFT code's in HSE06 by +0.000 eV (+0.0%), and in DD-RSH-CAM by −0.019 eV (−0.7%).", "DD-RSH-CAM's share of exact exchange comes from the electronic permittivity in r²SCAN, and wasn't made self-consistent. Fitted to the screening in the random-phase approximation on r²SCAN's bands, its inverse range is 1.19 Å⁻¹.", "The search can still miss a lower structure. In 91 settled defects of a random sample, twelve further random starting structures at each charge that they held lowered the least energy at some Fermi level by over 0.1 eV in 11, in r²SCAN's first supercell. The median of those falls was 0.4 eV (17% of the gap), and the largest 1.9 eV. Counting unstable charges too, 27 of 424 states fell by over 0.1 eV. This record's values include no such further random structures.", "At a charge of 0, the stage with random starts replaced the search's earlier state, for a gain of under 0.5 eV. That earlier state didn't go on to any larger supercell or hybrid, where it could be the lower. ", "To scale any error here, 0.1 eV is 4.2% of this crystal's gap in HSE06. The tests and other runs of ours that the methods' notes cite mostly used earlier builds of the programs."], "on r²SCAN+rVV10": ["Aligned by the mean electrostatic potential, HSE06's valence-band top lies 0.28 eV below r²SCAN+rVV10's, and its conduction-band bottom 0.29 eV above r²SCAN+rVV10's, whose gap is 1.80 eV with the supercell's settings. Unless it is said below, a deep level stays put while those edges move, so its depth changes by that edge's shift.", "With r²SCAN+rVV10, VASP also relaxed the states that are stable or nearly so in a larger supercell, of 96 atoms whose images lie 15.1 Å apart, and corrected them likewise. That changed their energies by −0.05 eV at +1, −0.01 eV at 0, −0.03 eV at 0 with the hole trapped and −0.03 eV at −1. The results include those changes, while the structures are the first cell's. Any other charge takes the change of the nearest one that was repeated without a trapped carrier. Counting from the valence-band top, the first cell alone gave (+1/0) at 0.59 eV; (0/−1) at 0.87 eV.", "At a charge of +1, it has 4 Se at 2.67 to 2.96 Å, where Ge had 4 Se at 2.37 Å, and lies 0.5 Å off the site, and one Se atom has moved 1.1 Å away from the defect's site, and two Se have formed a bond of 2.46 Å. At a charge of 0, with one unpaired electron and 77% of the atoms' spin on four Se, it has 4 Se at 2.72 Å, where Ge had 4 Se at 2.37 Å. At a charge of −1, it has 4 Se at 2.74 to 2.83 Å, where Ge had 4 Se at 2.37 Å, and lies 0.5 Å off the site, and 2 Se atoms have moved 0.7 to 0.8 Å away from the defect's site.", "At a charge of 0 the defect can capture an electron from the conduction-band bottom, which frees 1.52 eV. The atoms then move, by 11.2 amu^½ Å in mass-weighted distance, and give 0.50 eV to phonons, so the emission peaks at 1.03 eV. That relaxation includes its change of +0.06 eV from the first supercell to the larger one in r²SCAN+rVV10. Of the first supercell's 0.44 eV, 0.06 eV is the correction for the cell's size, mostly for the ions' polarisation beyond it. The motion and its forces are only those within the cell. By the forces that set off that motion, the phonons' mean energy is 16 meV, and so the Huang–Rhys factor is 30. That makes the band 0.21 eV wide at half its height in the cold, and 0.38 eV at 300 K. The two states' parabolas cross 0.53 eV up, which is the classical barrier to capture without light. Any error in HSE06's gap passes into these energies. Stiff modes rule the phonons' mean energy, so the Huang–Rhys factor is a lower bound. In our tests of an earlier version of this method in GaN, emission peaks were 0.15 to 0.9 eV too low, or 4 to 26% of its gap.", "With the Fermi level less than 0.03 eV below the conduction-band bottom its energy is below zero, so it would form until it had pushed the Fermi level back.", "The supercell's shape and volume were held, and the strain around this Bi reaches its images, so the formation energies may be too high or too low.", "The charge 0 is stable by only 0.11 eV, which is within this method's error, so it may not be stable at all.", "The chemical potentials rest on energies at 0 K in r²SCAN+rVV10, by our DFT code, of the elements, the host and any competing phases, each relaxed within its symmetry and searched for lower magnetic states in small cells. Those phases were picked from lists of known and predicted crystals by earlier calculations and learned potentials' estimates, so one may have been missed. Unmeasured cells that seem to be only the host with a little of the guest weren't counted."], "on HSE06": ["Our DFT code then relaxed the perfect cell and four of the defect's structures in HSE06, on the same lattice but without dispersion forces. The perfect cell's atoms moved by up to 0.02 Å, which gained 0.05 eV, and the defect's structures were given the same moves beforehand. The valence-band top and the gap of 2.44 eV are HSE06's by our DFT code for the crystal's own cell, whose atoms were relaxed likewise, but on a k-mesh and with its symmetry kept. That widened the gap by 0.07 eV.", "At each structure's end our DFT code searched for a lower electronic state, with the net spin free. The atoms were held in that search, so it can miss a state that is lower only once they have moved. For the states that count it found none more than 0.03 eV lower.", "With r²SCAN+rVV10, VASP also relaxed the states that are stable or nearly so in a larger supercell, of 96 atoms whose images lie 15.1 Å apart, and corrected them likewise. That changed their energies by −0.05 eV at +1, −0.01 eV at 0 and −0.03 eV at −1. HSE06 wasn't run in that cell, and its energies at those charges are given the same changes. Any other charge takes the change of the nearest one that was repeated without a trapped carrier. Where its own hole is spread and not trapped, that state takes the change of the one without it.", "Counting from the valence-band top, the study from r²SCAN+rVV10's energies, in HSE06's gap of 2.38 eV on r²SCAN's structure, has (+1/0) at 0.64 eV; (0/−1) at 0.85 eV.", "At a charge of +1, it has 4 Se at 2.64 to 2.97 Å, where Ge had 4 Se at 2.36 Å, and lies 0.4 Å off the site, and one Se atom has moved 1.1 Å away from the defect's site, and two Se have formed a bond of 2.43 Å. At a charge of 0, with one unpaired electron and 75% of the atoms' spin on four Se, it has 4 Se at 2.70 Å, where Ge had 4 Se at 2.36 Å. At a charge of −1, it has 4 Se at 2.71 to 2.83 Å, where Ge had 4 Se at 2.36 Å, and lies 0.5 Å off the site, and 2 Se atoms have moved 0.7 to 0.8 Å away from the defect's site.", "The defect's own relaxation in HSE06 gained 0.03 eV at +1, 0.01 eV at 0 and 0.02 eV at −1.", "The atoms then move, by 11.4 amu^½ Å in mass-weighted distance, and give 0.57 eV to phonons, so the emission peaks at 0.97 eV. That relaxation includes its change of +0.06 eV from the first supercell to the larger one in r²SCAN+rVV10. Of the first supercell's 0.51 eV, 0.07 eV is the correction for the cell's size, mostly for the ions' polarisation beyond it. The motion and its forces are only those within the cell. By the forces that set off that motion, the phonons' mean energy is 17 meV, and so the Huang–Rhys factor is 33. That makes the band 0.23 eV wide at half its height in the cold, and 0.41 eV at 300 K. The two states' parabolas cross 0.41 eV up, which is the classical barrier to capture without light. Any error in HSE06's gap passes into these energies. Stiff modes rule the phonons' mean energy, so the Huang–Rhys factor is a lower bound. This hybrid's light, as it's calculated here, wasn't checked against measurement.", "The charge 0 is stable by only 0.07 eV, which is within this method's error, so it may not be stable at all. HSE06 often makes so wide a gap too narrow, by a few tenths of an eV or, in the widest, by over 2 eV, so levels may lie further from one edge or both than is given, and one just inside the true gap may be missed."], "on DD-RSH-CAM": ["Our DFT code then relaxed the perfect cell and four of the defect's structures in DD-RSH-CAM, on the same lattice but without dispersion forces. The perfect cell's atoms moved by up to 0.02 Å, which gained 0.07 eV, and the defect's structures were given the same moves beforehand. The valence-band top and the gap of 2.85 eV are DD-RSH-CAM's by our DFT code for the crystal's own cell, whose atoms were relaxed likewise, but on a k-mesh and with its symmetry kept. That widened the gap by 0.09 eV. DD-RSH-CAM's share of exact exchange falls from 100% at short range to 14% at long range, which is the inverse of the crystal's electronic permittivity, and is half way between at 0.4 Å.", "At each structure's end our DFT code searched for a lower electronic state, with the net spin free. The atoms were held in that search, so it can miss a state that is lower only once they have moved. For the states that count it found none more than 0.03 eV lower.", "With r²SCAN+rVV10, VASP also relaxed the states that are stable or nearly so in a larger supercell, of 96 atoms whose images lie 15.1 Å apart, and corrected them likewise. That changed their energies by −0.05 eV at +1, −0.01 eV at 0 and −0.03 eV at −1. DD-RSH-CAM wasn't run in that cell, and its energies at those charges are given the same changes. Any other charge takes the change of the nearest one that was repeated without a trapped carrier. Where its own hole is spread and not trapped, that state takes the change of the one without it.", "Counting from the valence-band top, the study from r²SCAN+rVV10's energies, in HSE06's gap of 2.4 eV, has (+1/0) at 0.64 eV; (0/−1) at 0.85 eV. That puts (+1/0) 1.74 eV and (0/−1) 1.52 eV below HSE06's conduction-band bottom.", "At a charge of +1, it has 4 Se at 2.63 to 2.95 Å, where Ge had 4 Se at 2.36 Å, and lies 0.4 Å off the site, and one Se atom has moved 1.1 Å away from the defect's site, and two Se have formed a bond of 2.43 Å. At a charge of 0, with one unpaired electron and 76% of the atoms' spin on four Se, it has 4 Se at 2.70 Å, where Ge had 4 Se at 2.36 Å. At a charge of −1, it has 4 Se at 2.71 to 2.83 Å, where Ge had 4 Se at 2.36 Å, and lies 0.6 Å off the site, and 2 Se atoms have moved 0.7 to 0.8 Å away from the defect's site.", "The defect's own relaxation in DD-RSH-CAM gained 0.03 eV at +1, 0.01 eV at 0 and 0.01 eV at −1.", "That relaxation includes its change of +0.06 eV from the first supercell to the larger one in r²SCAN+rVV10. Of the first supercell's 0.54 eV, 0.07 eV is the correction for the cell's size, mostly for the ions' polarisation beyond it. The motion and its forces are only those within the cell. By the forces that set off that motion, the phonons' mean energy is 18 meV, and so the Huang–Rhys factor is 34. That makes the band 0.24 eV wide at half its height in the cold, and 0.42 eV at 300 K. The two states' parabolas cross 0.53 eV up, which is the classical barrier to capture without light. Any error in DD-RSH-CAM's gap passes into these energies. Stiff modes rule the phonons' mean energy, so the Huang–Rhys factor is a lower bound. This hybrid's light, as it's calculated here, wasn't checked against measurement.", "The charge 0 is stable by only 0.08 eV, which is within this method's error, so it may not be stable at all."]}, "run_times": ["HSE06 single point, with a search for lower states, in our DFT code, 2 runs (48 atoms): 146 to 250 s each on 8 vCPUs (AMD EPYC, Intel Xeon).", "HSE06 relaxation, with a search for lower states, in our DFT code, 5 runs (48 atoms): 101 to 769 s each on 8 vCPUs (AMD EPYC, Intel Xeon).", "HSE06 band edges of the host in our DFT code (6 atoms): 10 s on 16 vCPUs (AMD EPYC).", "HSE06 relaxation of the host's own cell in our DFT code (6 atoms): 11 s on 8 vCPUs (AMD EPYC).", "HSE06 band edges of the host in our DFT code (6 atoms): 81 s on 8 vCPUs (Intel Xeon).", "DD-RSH-CAM single point, with a search for lower states, in our DFT code, 2 runs (48 atoms): 123 to 196 s each on 8 vCPUs (AMD EPYC).", "DD-RSH-CAM relaxation, with a search for lower states, in our DFT code, 5 runs (48 atoms): 168 to 1,180 s each on 8 vCPUs (AMD EPYC, Intel Xeon).", "DD-RSH-CAM band edges of the host in our DFT code (6 atoms): 13 s on 16 vCPUs (AMD EPYC).", "DD-RSH-CAM relaxation of the host's own cell in our DFT code (6 atoms): 17 s on 8 vCPUs (AMD EPYC).", "DD-RSH-CAM band edges of the host in our DFT code (6 atoms): 32 s on 8 vCPUs (Intel Xeon).", "HSE06 single point of a reference in our DFT code, 2 runs (2 atoms): 16 s each on 8 vCPUs (AMD EPYC).", "r²SCAN+rVV10 single point, with a search for lower states, in our DFT code, 4 runs (48 atoms): 47 to 170 s each on 8 vCPUs (AMD EPYC, Intel Xeon).", "r²SCAN+rVV10 single point of a reference in our DFT code, 2 runs (2 atoms): 3 to 14 s each on 8 vCPUs (AMD EPYC, Intel Xeon).", "G₀W₀ of the host in our DFT code (6 atoms): 13 s on 16 vCPUs (AMD EPYC).", "G₀W₀ of a doped supercell in our DFT code, 2 runs (48 atoms): 56 to 68 s each on 16 vCPUs (AMD EPYC)."]}